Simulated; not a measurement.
{"formula": "PtAu2Sn2Bi2", "space_group": "C2/m", "property": "Bader charges", "method": {"name": "r²SCAN, with Bader's analysis of the density", "program": "our DFT code", "known_error": "In our tests on over 100 crystals, our DFT code's and VASP's mean charges of an element differed by 0.01 e in the median, and by about 0.3 e at most, in perchlorates, where our DFT code's match a calculation with all the electrons."}, "notes": ["A Bader charge is not an oxidation state: in a salt it's usually smaller, and in an alloy it also counts how the atoms share the space.", "Our own script averages the atoms' charges, and gives any maximum of the density on a bond between two like atoms of a non-metal or metalloid to those atoms.", "Electrons between the atoms, as in an electride, count as an atom's unless the density has a maximum there.", "The values leave out spin–orbit coupling."], "structure": {"cell": {"a": 12.512, "b": 4.184, "c": 8.769, "beta": 131.95}, "sites": [["Pt", "2a", 0, 0, 0], ["Au", "4i", 0.1154, 0, 0.7199], ["Sn", "4i", 0.4104, 0, 0.0873], ["Bi", "4i", 0.2787, 0, 0.3783]], "relaxed_in": "r²SCAN", "starting_structure": "a calculated one from the Alexandria database"}, "values": {"mean_charges_e": {"Pt": -1.05, "Au": -0.63, "Sn": 0.77, "Bi": 0.39}, "mean_basin_volumes_Å3": {"Pt": 24.4, "Au": 24.7, "Sn": 20.5, "Bi": 28.0}}, "ground_state": {"method": "r²SCAN", "program": "our DFT code", "energy_above_hull_meV_per_atom": 77, "magnetic_order": "none"}, "notes_on_the_results": {"notes": ["The remaining notes are on the crystal's structure and ground state.", "The crystal's relaxation began in space group P-1 with 7 atoms in the primitive cell, and ended within 0.03 Å of the higher symmetry of space group C2/m."]}, "run_times": {"this_property": ["Our DFT code, r²SCAN single point with Bader charges (7 atoms, 540 k-points): 16 s on 16 vCPUs (AMD EPYC)."]}}